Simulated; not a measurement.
{"formula": "TiIr", "space_group": "P4/mmm", "property": "Bader charges", "method": {"name": "r²SCAN, with Bader's analysis of the density", "program": "our DFT code", "known_error": "In our tests on over 100 crystals, our DFT code's and VASP's mean charges of an element differed by 0.01 e in the median, and by about 0.3 e at most, in perchlorates, where our DFT code's match a calculation with all the electrons."}, "notes": ["A Bader charge is not an oxidation state: in a salt it's usually smaller, and in an alloy it also counts how the atoms share the space.", "Our own script averages the atoms' charges, and gives any maximum of the density on a bond between two like atoms of a non-metal or metalloid to those atoms.", "Electrons between the atoms, as in an electride, count as an atom's unless the density has a maximum there.", "The values leave out spin–orbit coupling.", "The remaining notes are on the crystal's structure and ground state.", "A real form can lie above another if it is made at high pressure or temperature. DFT can also misrank two forms, as r²SCAN puts rutile above anatase, and hcp Co above bcc."], "values": {"mean_charges_e": {"Ti": 1.54, "Ir": -1.54}, "mean_basin_volumes_Å3": {"Ti": 8.9, "Ir": 20.8}}, "structure": {"cell": {"a": 2.925, "c": 3.475}, "sites": [["Ti", "1a", 0, 0, 0], ["Ir", "1d", 0.5, 0.5, 0.5]], "relaxed_in": "r²SCAN", "starting_structure": "a measured one from the Crystallography Open Database"}, "ground_state": {"method": "r²SCAN", "program": "our DFT code", "energy_above_hull_meV_per_atom": 24, "magnetic_order": "none"}, "notes_on_the_results": {"notes": ["The remaining notes are on the crystal's structure and ground state.", "The crystal lies 24 meV per atom above another structure of this formula, one from OQMD in space group Cmmm."]}, "run_times": {"this_property": ["Our DFT code, r²SCAN single point with Bader charges (2 atoms, 6,656 k-points): 11 s on 4 vCPUs (AMD EPYC)."]}}